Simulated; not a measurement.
{"formula": "Y3Fe7B2", "space_group": "P6_3/mmc", "property": "electric field gradients and quadrupole couplings", "method": {"name": "r²SCAN", "program": "dft", "known_error": "In our tests on 74 crystals, none a known magnet or with a U, 83 quadrupole couplings lay typically 10% from the measured ones, but small ones can be far off, and in four salts with nearly degenerate d orbitals Fe's Mössbauer splittings were mostly 1.6 to 3 times too large."}, "notes": ["The gradients are for atoms at rest. Vzz is the tensor's principal value of largest size. A coupling is the size of eQVzz/h, for the isotope's tabulated quadrupole moment Q (Stone, IAEA, INDC(NDS)-0833, 2021). A site's number counts its element's sites in the structure's order.", "The gradients are those of the magnetic state, whose order, uneven filling of the orbitals or slight distortion can give a site a gradient or an asymmetry that the structure's symmetry forbids. Where it makes a site's atoms differ, the largest is given. An NQR line leaves out the hyperfine field of that order, which would split it.", "The remaining notes are on the crystal's structure and ground state.", "r²SCAN puts the magnetic metals Cr, Fe and Co too low in energy beside many of their compounds, so one that has been made can seem unstable, most of all where that element is among its competing phases.", "r²SCAN can give a metal moments that are too large, or that the real one lacks, and can choose the wrong order."], "caution": "Some of these results are doubtful; see the notes after them.", "values": {"sites": {"Y1": {"Vzz_1e21_V_per_m2": 4.89, "asymmetry": 0.0}, "Y2": {"Vzz_1e21_V_per_m2": -0.35, "asymmetry": 0.0}, "Fe1": {"Vzz_1e21_V_per_m2": -4.97, "asymmetry": 0.0}, "Fe2": {"Vzz_1e21_V_per_m2": -5.94, "asymmetry": 0.23}, "B1": {"Vzz_1e21_V_per_m2": -0.49, "asymmetry": 0.0, "Vzz_axis": "along c", "isotope": "11B", "quadrupole_coupling_size_MHz": 0.485, "highest_NQR_line_MHz": 0.243}, "B2": {"Vzz_1e21_V_per_m2": -0.6, "asymmetry": 0.0, "Vzz_axis": "along c", "isotope": "11B", "quadrupole_coupling_size_MHz": 0.589, "highest_NQR_line_MHz": 0.295}}}, "structure": {"cell": {"a": 5.165, "c": 14.63}, "sites": [["Y", "2c", "1/3", "2/3", 0.25], ["Y", "4f", "1/3", "2/3", 0.0344], ["Fe", "2a", 0, 0, 0], ["Fe", "12k", 0.1651, 0.3302, 0.6463], ["B", "2b", 0, 0, 0.25], ["B", "2d", "1/3", "2/3", 0.75]], "relaxed_in": "r²SCAN", "starting_structure": "a guess, made by putting other elements into another crystal's structure, and relaxing or resizing it with learned potentials"}, "ground_state": {"method": "r²SCAN", "program": "dft", "energy_above_hull_meV_per_atom": 51, "magnetic_order": "ferromagnetic", "kind_of_order_is_decided_in_this_method": false}, "notes_on_the_results": {"notes": ["By Löwdin's projections, B1's p orbital along the axis of Vzz holds 1.00 electrons, and the two across it 0.94 each on average; B2's p orbital along the axis of Vzz holds 1.04 electrons, and the two across it 0.94 each on average. These counts move charge from anions to cations, so they compare only between sites with like neighbours, and to about 0.03 electron. In our tests an imbalance of under 0.2 electron followed the gradient poorly.", "At Y1, Y2, Fe1 and Fe2, a coarser mesh of k-points may change the gradient by up to a quarter, or by 0.04 × 10²¹ V/m² where it is small.", "The remaining notes are on the crystal's structure and ground state.", "The magnetic order is undecided, since the lowest states are too close to rank with confidence."]}, "run_times": {"this_property": ["r²SCAN single point with electric field gradients, 2 runs (24 atoms, spin-polarised): 62 s (400 k-points) and 97 s (735 k-points) on 16 vCPUs (Intel Xeon).", "r²SCAN single point (24 atoms, 400 k-points, spin-polarised): 2.2 min on 16 vCPUs (Intel Xeon).", "Together these used 78 vCPU-minutes."]}}